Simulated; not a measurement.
{"formula": "C13H13ClN4O7", "space_group": "P-1", "property": "electric field gradients and quadrupole couplings", "method": {"name": "r²SCAN+rVV10", "program": "dft", "known_error": "In our tests on 74 crystals, 83 quadrupole couplings of various elements lay typically 10% from the measured ones, and within 25% four times in five, though small ones can be far off."}, "notes": ["The gradients are for atoms at rest. Vzz is the tensor's principal value of largest size. A coupling is the size of eQVzz/h, for the isotope's tabulated quadrupole moment Q (Stone, IAEA, INDC(NDS)-0833, 2021). A site's number counts its element's sites in the structure's order.", "Our tests had no ²H, and no ¹⁴N in a molecule. Where water or a CH₃, NH₃ or NH₄ group turns, a measured coupling is an average, and can be far smaller.", "The remaining notes are on the crystal's structure and ground state.", "In a crystal of molecules, the gap in r²SCAN+rVV10 was typically 35 to 45% narrower than by G₀W₀ in our tests."], "caution": "Some of these results are doubtful; see the notes after them.", "structure": {"cell": {"a": 8.144, "b": 10.171, "c": 10.822, "alpha": 114.82, "beta": 107.83, "gamma": 97.96}, "sites": [["C", "2i", 0.0092, 0.3435, 0.34], ["C", "2i", 0.0448, 0.593, 0.7513], ["C", "2i", 0.062, 0.546, 0.2802], ["C", "2i", 0.1717, 0.4172, 0.4633], ["C", "2i", 0.2081, 0.3004, 0.0403], ["C", "2i", 0.2236, 0.6205, 0.4041], ["C", "2i", 0.2819, 0.557, 0.4968], ["C", "2i", 0.2766, 0.2266, 0.9215], ["C", "2i", 0.2979, 0.083, 0.882], ["C", "2i", 0.3233, 0.3014, 0.8507], ["C", "2i", 0.3615, 0.0174, 0.7728], ["C", "2i", 0.4035, 0.0959, 0.7037], ["C", "2i", 0.4714, 0.3912, 0.27], ["H", "2i", 0.0192, 0.5951, 0.2091], ["H", "2i", 0.0741, 0.765, 0.6866], ["H", "2i", 0.0646, 0.2398, -0.0016], ["H", "2i", 0.2135, 0.3669, 0.5328], ["H", "2i", 0.2215, 0.4185, 0.0673], ["H", "2i", 0.2662, 0.0223, 0.9377], ["H", "2i", 0.246, 0.2096, 0.1884], ["H", "2i", 0.3064, 0.7293, 0.43], ["H", "2i", 0.3174, 0.4151, 0.8765], ["H", "2i", 0.3797, 0.9063, 0.7424], ["H", "2i", 0.4191, 0.2971, 0.6988], ["H", "2i", 0.4546, 0.054, 0.6184], ["H", "2i", 0.5221, 0.7275, 0.6156], ["O", "2i", 0.0767, 0.0646, 0.4052], ["O", "2i", 0.1267, 0.0329, 0.1905], ["O", "2i", 0.191, 0.8673, 0.2874], ["O", "2i", 0.2503, 0.6266, 0.9713], ["O", "2i", 0.3145, 0.7867, 0.8968], ["O", "2i", 0.3761, 0.1248, 0.4208], ["O", "2i", 0.4544, 0.505, 0.7444], ["N", "2i", 0.2134, 0.6734, 0.8809], ["N", "2i", 0.3033, 0.2942, 0.1737], ["N", "2i", 0.3832, 0.2343, 0.7447], ["N", "2i", 0.4486, 0.6377, 0.6155], ["Cl", "2i", 0.1896, 0.0208, 0.3257]], "relaxed_in": "r²SCAN+rVV10", "starting_structure": "a measured one from the Crystallography Open Database"}, "values": {"sites": {"C1": {"Vzz_1e21_V_per_m2": 3.48, "asymmetry": 0.24}, "C2": {"Vzz_1e21_V_per_m2": 2.67, "asymmetry": 0.99}, "C3": {"Vzz_1e21_V_per_m2": 3.36, "asymmetry": 0.22}, "C4": {"Vzz_1e21_V_per_m2": 2.39, "asymmetry": 0.52}, "C5": {"Vzz_1e21_V_per_m2": 2.92, "asymmetry": 0.62}, "C6": {"Vzz_1e21_V_per_m2": 2.21, "asymmetry": 0.35}, "C7": {"Vzz_1e21_V_per_m2": -3.26, "asymmetry": 0.55}, "C8": {"Vzz_1e21_V_per_m2": 2.83, "asymmetry": 0.16}, "C9": {"Vzz_1e21_V_per_m2": 4.36, "asymmetry": 0.05}, "C10": {"Vzz_1e21_V_per_m2": -3.38, "asymmetry": 0.72}, "C11": {"Vzz_1e21_V_per_m2": 2.96, "asymmetry": 0.1}, "C12": {"Vzz_1e21_V_per_m2": -3.54, "asymmetry": 0.74}, "C13": {"Vzz_1e21_V_per_m2": 2.33, "asymmetry": 0.58}, "H1": {"Vzz_1e21_V_per_m2": 2.88, "asymmetry": 0.03, "isotope": "2H", "quadrupole_coupling_size_MHz": 0.199, "highest_NQR_line_MHz": 0.151}, "H2": {"Vzz_1e21_V_per_m2": 2.89, "asymmetry": 0.03, "isotope": "2H", "quadrupole_coupling_size_MHz": 0.2, "highest_NQR_line_MHz": 0.152}, "H3": {"Vzz_1e21_V_per_m2": 2.67, "asymmetry": 0.06, "isotope": "2H", "quadrupole_coupling_size_MHz": 0.184, "highest_NQR_line_MHz": 0.141}, "H4": {"Vzz_1e21_V_per_m2": 2.94, "asymmetry": 0.05, "isotope": "2H", "quadrupole_coupling_size_MHz": 0.203, "highest_NQR_line_MHz": 0.155}, "H5": {"Vzz_1e21_V_per_m2": 2.67, "asymmetry": 0.07, "isotope": "2H", "quadrupole_coupling_size_MHz": 0.185, "highest_NQR_line_MHz": 0.142}, "H6": {"Vzz_1e21_V_per_m2": 2.79, "asymmetry": 0.04, "isotope": "2H", "quadrupole_coupling_size_MHz": 0.193, "highest_NQR_line_MHz": 0.146}, "H7": {"Vzz_1e21_V_per_m2": 3.25, "asymmetry": 0.24, "isotope": "2H", "quadrupole_coupling_size_MHz": 0.224, "highest_NQR_line_MHz": 0.182}, "H8": {"Vzz_1e21_V_per_m2": 2.84, "asymmetry": 0.08, "isotope": "2H", "quadrupole_coupling_size_MHz": 0.196, "highest_NQR_line_MHz": 0.151}, "H9": {"Vzz_1e21_V_per_m2": 2.7, "asymmetry": 0.07, "isotope": "2H", "quadrupole_coupling_size_MHz": 0.187, "highest_NQR_line_MHz": 0.143}, "H10": {"Vzz_1e21_V_per_m2": 2.88, "asymmetry": 0.05, "isotope": "2H", "quadrupole_coupling_size_MHz": 0.199, "highest_NQR_line_MHz": 0.152}, "H11": {"Vzz_1e21_V_per_m2": 3.07, "asymmetry": 0.12, "isotope": "2H", "quadrupole_coupling_size_MHz": 0.212, "highest_NQR_line_MHz": 0.165}, "H12": {"Vzz_1e21_V_per_m2": 2.83, "asymmetry": 0.07, "isotope": "2H", "quadrupole_coupling_size_MHz": 0.195, "highest_NQR_line_MHz": 0.15}, "H13": {"Vzz_1e21_V_per_m2": 3.04, "asymmetry": 0.24, "isotope": "2H", "quadrupole_coupling_size_MHz": 0.21, "highest_NQR_line_MHz": 0.17}, "O1": {"Vzz_1e21_V_per_m2": 19.2, "asymmetry": 0.02, "isotope": "17O", "quadrupole_coupling_size_MHz": 11.9, "highest_NQR_line_MHz": 3.57}, "O2": {"Vzz_1e21_V_per_m2": 19.8, "asymmetry": 0.07, "isotope": "17O", "quadrupole_coupling_size_MHz": 12.3, "highest_NQR_line_MHz": 3.67}, "O3": {"Vzz_1e21_V_per_m2": 19.4, "asymmetry": 0.06, "isotope": "17O", "quadrupole_coupling_size_MHz": 12.0, "highest_NQR_line_MHz": 3.59}, "O4": {"Vzz_1e21_V_per_m2": -21.8, "asymmetry": 0.75, "isotope": "17O", "quadrupole_coupling_size_MHz": 13.5, "highest_NQR_line_MHz": 3.73}, "O5": {"Vzz_1e21_V_per_m2": -22.0, "asymmetry": 0.73, "isotope": "17O", "quadrupole_coupling_size_MHz": 13.6, "highest_NQR_line_MHz": 3.76}, "O6": {"Vzz_1e21_V_per_m2": 20.0, "asymmetry": 0.06, "isotope": "17O", "quadrupole_coupling_size_MHz": 12.4, "highest_NQR_line_MHz": 3.72}, "O7": {"Vzz_1e21_V_per_m2": -13.7, "asymmetry": 0.61, "isotope": "17O", "quadrupole_coupling_size_MHz": 8.5, "highest_NQR_line_MHz": 2.4}, "N1": {"Vzz_1e21_V_per_m2": -2.42, "asymmetry": 0.23, "isotope": "14N", "quadrupole_coupling_size_MHz": 1.2, "highest_NQR_line_MHz": 0.966}, "N2": {"Vzz_1e21_V_per_m2": -9.13, "asymmetry": 0.26, "isotope": "14N", "quadrupole_coupling_size_MHz": 4.51, "highest_NQR_line_MHz": 3.68}, "N3": {"Vzz_1e21_V_per_m2": 1.72, "asymmetry": 0.64, "isotope": "14N", "quadrupole_coupling_size_MHz": 0.848, "highest_NQR_line_MHz": 0.773}, "N4": {"Vzz_1e21_V_per_m2": -7.72, "asymmetry": 0.35, "isotope": "14N", "quadrupole_coupling_size_MHz": 3.81, "highest_NQR_line_MHz": 3.19}, "Cl": {"Vzz_1e21_V_per_m2": 1.38, "asymmetry": 0.84, "Vzz_axis": "at 83° to its shortest bond (to O)", "isotope": "35Cl", "quadrupole_coupling_size_MHz": 2.73, "highest_NQR_line_MHz": 1.52}}}, "ground_state": {"method": "r²SCAN+rVV10", "program": "dft", "energy_above_hull_meV_per_atom": 486, "magnetic_order": "none"}, "notes_on_the_results": {"notes": ["By Löwdin's projections, Cl's p orbital along the axis of Vzz holds 1.02 electrons, and the two across it 1.00 each on average. These counts move charge from anions to cations, so they compare only between sites with like neighbours, and to about 0.03 electron. In our tests an imbalance of under 0.2 electron followed the gradient poorly.", "Where the asymmetry is near 1, Vzz's sign and axis say little.", "The remaining notes are on the crystal's structure and ground state.", "Its volume ends 7% smaller than in the measured structure from which it began. The calculation leaves out thermal and zero-point expansion."]}, "run_times": {"this_property": ["r²SCAN+rVV10 single point with electric field gradients (76 atoms, 72 k-points): 24 s on 16 vCPUs (AMD EPYC).", "r²SCAN+rVV10 single point (76 atoms, 72 k-points): 93 s on 16 vCPUs (Intel Xeon).", "Together these used 31 vCPU-minutes."]}}